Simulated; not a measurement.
{"formula": "VW4Mo", "space_group": "P-3m1", "property": "Bader charges", "method": {"name": "r²SCAN, with Bader's analysis of the density", "program": "our DFT code", "known_error": "In our tests on over 100 crystals, our DFT code's and VASP's mean charges of an element differed by 0.01 e in the median, and by about 0.3 e at most, in perchlorates, where our DFT code's match a calculation with all the electrons."}, "notes": ["Sites are numbered by element in the order of the structure's list, and are given only where an element's atoms differ by 0.05 e or more.", "A Bader charge is not an oxidation state: in a salt it's usually smaller, and in an alloy it also counts how the atoms share the space.", "Our own script averages the atoms' charges, and gives any maximum of the density on a bond between two like atoms of a non-metal or metalloid to those atoms.", "Electrons between the atoms, as in an electride, count as an atom's unless the density has a maximum there.", "The values leave out spin–orbit coupling."], "structure": {"cell": {"a": 4.436, "c": 5.43}, "sites": [["V", "1a", 0, 0, 0], ["W", "2d", "1/3", "2/3", 0.1629], ["W", "2d", "1/3", "2/3", 0.6682], ["Mo", "1b", 0, 0, 0.5]], "relaxed_in": "r²SCAN", "starting_structure": "a calculated one from the Alexandria database"}, "values": {"mean_charges_e": {"V": 0.87, "W": -0.22, "Mo": 0.02}, "charges_of_unlike_sites_e": {"W1": -0.28, "W2": -0.16}, "mean_basin_volumes_Å3": {"V": 10.2, "W": 16.8, "Mo": 15.3}}, "ground_state": {"method": "r²SCAN", "program": "our DFT code", "energy_above_hull_meV_per_atom": 1, "magnetic_order": "none"}, "run_times": {"this_property": ["Our DFT code, r²SCAN single point with Bader charges (6 atoms, 972 k-points): 30 s on 4 vCPUs (AMD EPYC)."]}}